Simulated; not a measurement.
{"formula": "MgF2", "space_group": "P4_2/mnm", "property": "the elastic constants, and the bulk, shear and Young's moduli", "method": {"name": "small strains, starting from the crystal as relaxed in revPBE+D3", "program": "our DFT code", "run_in": "revPBE+D3", "as_run": ["Our DFT code strained the relaxed crystal, in revPBE+D3."], "in_general": "The cell is strained slightly along each independent direction, its atoms are relaxed, and the elastic constants are read from the stresses, in the ground state's own method and magnetic order. The moduli are Hill's means for a dense polycrystal at 0 K. They say how a perfect crystal gives at first, and nothing of when it yields or breaks. Our DFT code, VASP or ABINIT gives the forces and stresses, and our own scripts fit the constants to them. Outside our DFT code they also relax the atoms, and they correct VASP's stress for its cutoff."}, "notes": ["Our DFT code strained the relaxed crystal, in revPBE+D3."], "values": {"bulk_modulus_in_GPa": 93, "shear_modulus_in_GPa": 49, "Young's_modulus_in_GPa": 126}, "structure": {"cell": {"a": 4.677, "c": 3.094}, "sites": [["Mg", "2a", 0, 0, 0], ["F", "4f", 0.303, 0.303, 0]], "relaxed_in": "revPBE+D3", "starting_structure": "a measured one from the Crystallography Open Database"}, "notes_on_the_results": {"notes": ["Elastic constants in GPa (atoms relaxed under strains of about 1%, x along a and y in the plane of a and b): C₁₁ = 126, C₁₂ = 84.8, C₁₃ = 57.0, C₃₃ = 186, C₄₄ = 51.6, C₆₆ = 92.7.", "A polycrystal, by Hill's mean: bulk modulus 92.6 GPa, shear modulus 49.4 GPa, Young's modulus 126 GPa, Poisson's ratio 0.27."]}, "run_times": {"this_calculation": ["Our DFT code, revPBE+D3 relaxation in a fixed cell for the elastic constants, 4 runs (6 atoms, 250 k-points): from 5 s (3 steps) to 8 s (5 steps) on 4 vCPUs (Intel Xeon), summing to 24 s."]}}